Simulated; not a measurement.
{"material": "amorphous La₀.₆Dy₀.₄O₁.₅ on 4H-SiC", "family": "amorphous insulators on GaN and silicon carbide", "design": {"channel": "4H-SiC", "host": "La", "guest": "Dy", "share": 0.4, "nitrogen": 0}, "what": "one periodic stack of amorphous La₀.₆Dy₀.₄O₁.₅ and 4H-SiC(0001), with two interfaces", "formula": "Dy14La20C120H24O63Si120", "method": "Quenched from the melt with the learned potential PET-MAD, and partly relaxed in r²SCAN (our DFT code) with the channel's inner planes held. The barriers use this stack's line-up, HSE06 edges for the channel, and dielectric-dependent PBE0 edges for the vibrating glass. The channel is two mirrored halves, whose backs are capped with hydrogen and face each other across a gap.", "check_against_measurements": {"summary": "Barriers for holes were compared with 18 photoemission values from three groups, mostly of simple oxides on GaN. A change of insulator within one group's values was 0.63 eV off, against 1.03 eV for predicting no change, but among the metal oxides alone it was hardly better than predicting no change. Barriers for electrons failed the same check (1.6 eV off, no better than no change), and oxynitrides, the interface's own dipole and the other properties are unchecked.", "properties": {"barrier for holes": {"bar": "missed, with an error in a change of 0.63 eV, where 0.5 was allowed and predicting no change gives 1.03", "least_change_taken_as_resolved": "0.65 eV"}}, "failed": {"barrier for electrons": "an error in a change of 1.63 eV, against a bar of 0.50 and 1.60 for predicting no change"}}, "known_limit": "Against 12 measured cases on GaN and SiC, ten of this method's conduction edges were within about 0.8 eV, as often high as low. MgO's was about 3 eV too low, and that of an oxide of Al and Ti 1.5 eV too high. So a change in the barrier for electrons between insulators was no better than predicting none. Where our DFT code holds a lanthanide's 4f shell in the core, it uses pslibrary's PAW files with an added f projector. That projector was set by agreement with VASP, so a repeat in VASP isn't wholly independent.", "caveats": ["The learned potential treated Dy as Y. DFT has Dy with its 4f shell in the core, so the edges leave out any 4f levels.", "By our own rule, a cell is partly crystallised if its cations' strongest Bragg peak is over half a perfect crystal's. Glassy ones have 0.15 to 0.4 of it, and some lie between.", "The hybrid's gaps of these glasses can miss those of real films by about 2 eV either way. Silica's is 9.9 eV against a measured 8.9 (Afanas'ev and Stesmans, 2000), and MgO's barriers on GaN are 2.3 eV for holes and 0.1 for electrons, against a measured 1.2 and 2.8 (Supardan and colleagues, 2019)."], "caution": "Some of these results are doubtful; see the notes after them.", "quench_ps": 13.8, "partly_crystallised": false, "strongest_bragg_peak_of_the_cations": 0.398, "barriers_ev": {"electrons": 0.623, "holes": 1.511}, "r2scan_gap_at_one_k_point_ev": 1.859, "largest_force_left_ev_angstrom": 0.198, "structure_from_learned_potential": {"lattice_angstrom": [[9.228, 5.328, 0.0], [-9.228, 5.328, 0.0], [0.0, 0.0, 45.947]], "sites_fractional": [["Si", 0.0006, 0.499, 0.5989], ["Si", 0.17, 0.8366, 0.599], ["Si", 0.0022, 0.0041, 0.5982], ["Si", 0.1682, 0.3339, 0.5962], ["Si", 0.3402, 0.6701, 0.5981], ["Si", 0.3335, 0.1726, 0.5966], ["Si", 0.5023, 0.5008, 0.5922], ["Si", 0.6713, 0.831, 0.5959], ["Si", 0.4992, 0.0066, 0.5958], ["Si", 0.6658, 0.3344, 0.5972], ["Si", 0.8359, 0.6645, 0.5965], ["Si", 0.8276, 0.1632, 0.597], ["C", 0.1691, 0.6675, 0.5848], ["C", 0.3315, 0.003, 0.5829], ["C", 0.1664, 0.1678, 0.5825], ["C", 0.3343, 0.5022, 0.5823], ["C", 0.5042, 0.8374, 0.5835], ["C", 0.5012, 0.3335, 0.5817], ["C", 0.6704, 0.6665, 0.5817], ["C", 0.8349, 0.0004, 0.5828], ["C", 0.6667, 0.1696, 0.5823], ["C", 0.8353, 0.4988, 0.5831], ["C", 0.002, 0.8353, 0.5841], ["C", 0.9985, 0.332, 0.5839], ["Si", 0.1668, 0.6668, 0.5428], ["Si", 0.3324, 0.0002, 0.542], ["Si", 0.1661, 0.1663, 0.5418], ["Si", 0.3334, 0.5004, 0.5414], ["Si", 0.5005, 0.8341, 0.5421], ["Si", 0.5002, 0.3332, 0.5411], ["Si", 0.6674, 0.6666, 0.541], ["Si", 0.8338, 0.0003, 0.5419], ["Si", 0.6668, 0.1674, 0.5416], ["Si", 0.8341, 0.4996, 0.5421], ["Si", 0.0008, 0.834, 0.5425], ["Si", 0.9994, 0.3332, 0.5423], ["C", 0.1667, 0.5, 0.528], ["C", 0.3333, 0.8333, 0.528], ["C", 0.1667, 1.0, 0.528], ["C", 0.3333, 0.3333, 0.528], ["C", 0.5, 0.6667, 0.528], ["C", 0.5, 0.1667, 0.528], ["C", 0.6667, 0.5, 0.528], ["C", 0.8333, 0.8333, 0.528], ["C", 0.6667, 1.0, 0.528], ["C", 0.8333, 0.3333, 0.528], ["C", 0.0, 0.6667, 0.528], ["C", 0.0, 0.1667, 0.528], ["Si", 0.1667, 0.5, 0.4868], ["Si", 0.3333, 0.8333, 0.4868], ["Si", 0.1667, 1.0, 0.4868], ["Si", 0.3333, 0.3333, 0.4868], ["Si", 0.5, 0.6667, 0.4868], ["Si", 0.5, 0.1667, 0.4868], ["Si", 0.6667, 0.5, 0.4868], ["Si", 0.8333, 0.8333, 0.4868], ["Si", 0.6667, 1.0, 0.4868], ["Si", 0.8333, 0.3333, 0.4868], ["Si", 0.0, 0.6667, 0.4868], ["Si", 0.0, 0.1667, 0.4868], ["C", 0.1667, 0.6667, 0.4731], ["C", 0.3333, 0.0, 0.4731], ["C", 0.1667, 0.1667, 0.4731], ["C", 0.3333, 0.5, 0.4731], ["C", 0.5, 0.8333, 0.4731], ["C", 0.5, 0.3333, 0.4731], ["C", 0.6667, 0.6667, 0.4731], ["C", 0.8333, 0.0, 0.4731], ["C", 0.6667, 0.1667, 0.4731], ["C", 0.8333, 0.5, 0.4731], ["C", 0.0, 0.8333, 0.4731], ["C", 0.0, 0.3333, 0.4731], ["Si", 0.1667, 0.6667, 0.432], ["Si", 0.3333, 0.0, 0.432], ["Si", 0.1667, 0.1667, 0.432], ["Si", 0.3333, 0.5, 0.432], ["Si", 0.5, 0.8333, 0.432], ["Si", 0.5, 0.3333, 0.432], ["Si", 0.6667, 0.6667, 0.432], ["Si", 0.8333, 0.0, 0.432], ["Si", 0.6667, 0.1667, 0.432], ["Si", 0.8333, 0.5, 0.432], ["Si", 0.0, 0.8333, 0.432], ["Si", 0.0, 0.3333, 0.432], ["C", 1.0, 0.5, 0.4185], ["C", 0.1667, 0.8333, 0.4185], ["C", 0.0, 0.0, 0.4185], ["C", 0.1667, 0.3333, 0.4185], ["C", 0.3333, 0.6667, 0.4185], ["C", 0.3333, 0.1667, 0.4185], ["C", 0.5, 0.5, 0.4185], ["C", 0.6667, 0.8333, 0.4185], ["C", 0.5, 1.0, 0.4185], ["C", 0.6667, 0.3333, 0.4185], ["C", 0.8333, 0.6667, 0.4185], ["C", 0.8333, 0.1667, 0.4185], ["Si", 1.0, 0.5, 0.3772], ["Si", 0.1667, 0.8333, 0.3772], ["Si", 0.0, 0.0, 0.3772], ["Si", 0.1667, 0.3333, 0.3772], ["Si", 0.3333, 0.6667, 0.3772], ["Si", 0.3333, 0.1667, 0.3772], ["Si", 0.5, 0.5, 0.3772], ["Si", 0.6667, 0.8333, 0.3772], ["Si", 0.5, 1.0, 0.3772], ["Si", 0.6667, 0.3333, 0.3772], ["Si", 0.8333, 0.6667, 0.3772], ["Si", 0.8333, 0.1667, 0.3772], ["C", 0.1667, 0.6667, 0.3635], ["C", 0.3333, 0.0, 0.3635], ["C", 0.1667, 0.1667, 0.3635], ["C", 0.3333, 0.5, 0.3635], ["C", 0.5, 0.8333, 0.3635], ["C", 0.5, 0.3333, 0.3635], ["C", 0.6667, 0.6667, 0.3635], ["C", 0.8333, 0.0, 0.3635], ["C", 0.6667, 0.1667, 0.3635], ["C", 0.8333, 0.5, 0.3635], ["C", 0.0, 0.8333, 0.3635], ["C", 0.0, 0.3333, 0.3635], ["H", 0.1667, 0.6667, 0.3402], ["H", 0.3333, 0.0, 0.3402], ["H", 0.1667, 0.1667, 0.3402], ["H", 0.3333, 0.5, 0.3402], ["H", 0.5, 0.8333, 0.3402], ["H", 0.5, 0.3333, 0.3402], ["H", 0.6667, 0.6667, 0.3402], ["H", 0.8333, 0.0, 0.3402], ["H", 0.6667, 0.1667, 0.3402], ["H", 0.8333, 0.5, 0.3402], ["H", 0.0, 0.8333, 0.3402], ["H", 0.0, 0.3333, 0.3402], ["Si", 0.9994, 0.5012, 0.0004], ["Si", 0.1646, 0.8334, 0.9983], ["Si", 0.9985, 0.001, 0.9995], ["Si", 0.169, 0.331, 0.9994], ["Si", 0.3318, 0.6667, 0.9985], ["Si", 0.3327, 0.1619, 0.0006], ["Si", 0.4939, 0.4956, 0.0007], ["Si", 0.6666, 0.8365, 0.9997], ["Si", 0.501, 0.999, 0.9991], ["Si", 0.665, 0.3335, 0.0021], ["Si", 0.8312, 0.6678, 0.9993], ["Si", 0.8353, 0.1715, 0.9993], ["C", 0.166, 0.6679, 0.0133], ["C", 0.3328, 0.9962, 0.0137], ["C", 0.1667, 0.1651, 0.014], ["C", 0.3314, 0.5003, 0.0139], ["C", 0.4991, 0.8323, 0.0134], ["C", 0.498, 0.3321, 0.0144], ["C", 0.6641, 0.6661, 0.013], ["C", 0.8324, 0.0024, 0.0136], ["C", 0.6664, 0.1669, 0.0137], ["C", 0.8329, 0.5022, 0.0138], ["C", 0.9981, 0.8326, 0.0132], ["C", 0.0024, 0.3353, 0.0135], ["Si", 0.1669, 0.6673, 0.0543], ["Si", 0.3329, 0.9987, 0.0545], ["Si", 0.1664, 0.1663, 0.0546], ["Si", 0.3327, 0.5003, 0.0546], ["Si", 0.4996, 0.8329, 0.0544], ["Si", 0.4997, 0.333, 0.0552], ["Si", 0.6663, 0.6669, 0.0544], ["Si", 0.8331, 0.0005, 0.0545], ["Si", 0.6664, 0.1665, 0.0548], ["Si", 0.8332, 0.5004, 0.055], ["Si", 0.9999, 0.8332, 0.0543], ["Si", 0.0008, 0.3336, 0.0545], ["C", 0.1667, 0.5, 0.0684], ["C", 0.3333, 0.8333, 0.0684], ["C", 0.1667, 1.0, 0.0684], ["C", 0.3333, 0.3333, 0.0684], ["C", 0.5, 0.6667, 0.0684], ["C", 0.5, 0.1667, 0.0684], ["C", 0.6667, 0.5, 0.0684], ["C", 0.8333, 0.8333, 0.0684], ["C", 0.6667, 1.0, 0.0684], ["C", 0.8333, 0.3333, 0.0684], ["C", 0.0, 0.6667, 0.0684], ["C", 0.0, 0.1667, 0.0684], ["Si", 0.1667, 0.5, 0.1096], ["Si", 0.3333, 0.8333, 0.1096], ["Si", 0.1667, 1.0, 0.1096], ["Si", 0.3333, 0.3333, 0.1096], ["Si", 0.5, 0.6667, 0.1096], ["Si", 0.5, 0.1667, 0.1096], ["Si", 0.6667, 0.5, 0.1096], ["Si", 0.8333, 0.8333, 0.1096], ["Si", 0.6667, 1.0, 0.1096], ["Si", 0.8333, 0.3333, 0.1096], ["Si", 0.0, 0.6667, 0.1096], ["Si", 0.0, 0.1667, 0.1096], ["C", 0.1667, 0.6667, 0.1233], ["C", 0.3333, 0.0, 0.1233], ["C", 0.1667, 0.1667, 0.1233], ["C", 0.3333, 0.5, 0.1233], ["C", 0.5, 0.8333, 0.1233], ["C", 0.5, 0.3333, 0.1233], ["C", 0.6667, 0.6667, 0.1233], ["C", 0.8333, 0.0, 0.1233], ["C", 0.6667, 0.1667, 0.1233], ["C", 0.8333, 0.5, 0.1233], ["C", 0.0, 0.8333, 0.1233], ["C", 0.0, 0.3333, 0.1233], ["Si", 0.1667, 0.6667, 0.1644], ["Si", 0.3333, 0.0, 0.1644], ["Si", 0.1667, 0.1667, 0.1644], ["Si", 0.3333, 0.5, 0.1644], ["Si", 0.5, 0.8333, 0.1644], ["Si", 0.5, 0.3333, 0.1644], ["Si", 0.6667, 0.6667, 0.1644], ["Si", 0.8333, 0.0, 0.1644], ["Si", 0.6667, 0.1667, 0.1644], ["Si", 0.8333, 0.5, 0.1644], ["Si", 0.0, 0.8333, 0.1644], ["Si", 0.0, 0.3333, 0.1644], ["C", 1.0, 0.5, 0.178], ["C", 0.1667, 0.8333, 0.178], ["C", 0.0, 0.0, 0.178], ["C", 0.1667, 0.3333, 0.178], ["C", 0.3333, 0.6667, 0.178], ["C", 0.3333, 0.1667, 0.178], ["C", 0.5, 0.5, 0.178], ["C", 0.6667, 0.8333, 0.178], ["C", 0.5, 1.0, 0.178], ["C", 0.6667, 0.3333, 0.178], ["C", 0.8333, 0.6667, 0.178], ["C", 0.8333, 0.1667, 0.178], ["Si", 1.0, 0.5, 0.2192], ["Si", 0.1667, 0.8333, 0.2192], ["Si", 0.0, 0.0, 0.2192], ["Si", 0.1667, 0.3333, 0.2192], ["Si", 0.3333, 0.6667, 0.2192], ["Si", 0.3333, 0.1667, 0.2192], ["Si", 0.5, 0.5, 0.2192], ["Si", 0.6667, 0.8333, 0.2192], ["Si", 0.5, 1.0, 0.2192], ["Si", 0.6667, 0.3333, 0.2192], ["Si", 0.8333, 0.6667, 0.2192], ["Si", 0.8333, 0.1667, 0.2192], ["C", 0.1667, 0.6667, 0.2329], ["C", 0.3333, 0.0, 0.2329], ["C", 0.1667, 0.1667, 0.2329], ["C", 0.3333, 0.5, 0.2329], ["C", 0.5, 0.8333, 0.2329], ["C", 0.5, 0.3333, 0.2329], ["C", 0.6667, 0.6667, 0.2329], ["C", 0.8333, 0.0, 0.2329], ["C", 0.6667, 0.1667, 0.2329], ["C", 0.8333, 0.5, 0.2329], ["C", 0.0, 0.8333, 0.2329], ["C", 0.0, 0.3333, 0.2329], ["H", 0.1667, 0.6667, 0.2562], ["H", 0.3333, 0.0, 0.2562], ["H", 0.1667, 0.1667, 0.2562], ["H", 0.3333, 0.5, 0.2562], ["H", 0.5, 0.8333, 0.2562], ["H", 0.5, 0.3333, 0.2562], ["H", 0.6667, 0.6667, 0.2562], ["H", 0.8333, 0.0, 0.2562], ["H", 0.6667, 0.1667, 0.2562], ["H", 0.8333, 0.5, 0.2562], ["H", 0.0, 0.8333, 0.2562], ["H", 0.0, 0.3333, 0.2562], ["La", 0.2929, 0.0172, 0.8586], ["O", 0.1627, 0.8377, 0.9627], ["Dy", 0.1446, 0.4773, 0.9364], ["O", 0.4607, 0.4719, 0.8515], ["O", 0.9969, 0.4938, 0.6348], ["O", 0.9425, 0.0276, 0.9049], ["Dy", 0.1579, 0.4385, 0.7285], ["O", 0.7532, 0.3155, 0.7894], ["O", 0.8038, 0.4677, 0.8488], ["O", 0.1378, 0.121, 0.842], ["O", 0.826, 0.1574, 0.8526], ["O", 0.394, 0.2669, 0.6941], ["O", 0.6069, 0.4421, 0.9148], ["O", 0.2077, 0.6684, 0.7269], ["O", 0.3446, 0.4636, 0.7512], ["La", 0.8011, 0.4777, 0.6685], ["O", 0.9021, 0.6722, 0.9048], ["O", 0.2633, 0.962, 0.7207], ["O", 0.9193, 0.3752, 0.6977], ["O", 0.7899, 0.991, 0.6884], ["La", 0.5858, 0.566, 0.7354], ["O", 0.4808, 0.4812, 0.9653], ["O", 0.807, 0.146, 0.6324], ["O", 0.9927, 0.9999, 0.9648], ["O", 0.0822, 0.1957, 0.713], ["La", 0.359, 0.4154, 0.8038], ["O", 0.4742, 0.9227, 0.7854], ["Dy", 0.3457, 0.8847, 0.9312], ["O", 0.6453, 0.8027, 0.7525], ["O", 0.9896, 0.7086, 0.688], ["Dy", 0.2631, 0.7604, 0.8049], ["O", 0.2388, 0.4736, 0.6838], ["La", 0.4445, 0.8891, 0.7328], ["O", 0.0174, 0.9389, 0.7501], ["O", 0.8227, 0.6626, 0.9632], ["O", 0.5147, 0.1705, 0.84], ["La", 0.0288, 0.5825, 0.8721], ["La", 0.7408, 0.0289, 0.9277], ["La", 0.9998, 0.2421, 0.6664], ["O", 0.2655, 0.185, 0.7789], ["O", 0.9673, 0.2983, 0.7568], ["La", 0.9304, 0.2789, 0.808], ["O", 0.0018, 0.0129, 0.6337], ["O", 0.7886, 0.7459, 0.822], ["O", 0.6796, 0.8163, 0.6312], ["O", 0.2386, 0.0049, 0.9095], ["O", 0.5851, 0.7144, 0.8967], ["O", 0.1118, 0.428, 0.8444], ["Dy", 0.0218, 0.8913, 0.9291], ["O", 0.6451, 0.5919, 0.6853], ["O", 0.6551, 0.3372, 0.6323], ["La", 0.3561, 0.6053, 0.8691], ["O", 0.1823, 0.8451, 0.6345], ["O", 0.407, 0.6609, 0.8161], ["La", 0.4093, 0.4374, 0.6593], ["O", 0.554, 0.0483, 0.9015], ["La", 0.6921, 0.6031, 0.8671], ["Dy", 0.0514, 0.7487, 0.7349], ["O", 0.2282, 0.6671, 0.9074], ["Dy", 0.6189, 0.9456, 0.6561], ["La", 0.8092, 0.5596, 0.7974], ["Dy", 0.8113, 0.4742, 0.9353], ["La", 0.3467, 0.2823, 0.928], ["Dy", 0.0713, 0.0005, 0.7989], ["O", 0.5889, 0.1418, 0.7389], ["Dy", 0.2436, 0.1515, 0.7314], ["O", 0.3227, 0.6646, 0.9631], ["O", 0.3594, 0.6713, 0.6331], ["Dy", 0.795, 0.3352, 0.7399], ["O", 0.6686, 0.8371, 0.9639], ["O", 0.2175, 0.378, 0.9016], ["O", 0.0529, 0.6721, 0.783], ["O", 0.2408, 0.77, 0.8515], ["O", 0.1796, 0.3399, 0.6313], ["O", 0.8077, 0.5503, 0.7419], ["La", 0.3493, 0.0508, 0.6672], ["O", 0.5105, 0.9953, 0.9641], ["La", 0.8661, 0.8246, 0.6668], ["La", 0.6458, 0.8454, 0.8023], ["O", 0.5641, 0.4455, 0.7834], ["Dy", 0.629, 0.6496, 0.938], ["La", 0.8711, 0.0383, 0.739], ["La", 0.1953, 0.6634, 0.6686], ["O", 0.8312, 0.6558, 0.6317], ["O", 0.43, 0.881, 0.6832], ["O", 0.2488, 0.9586, 0.8095], ["O", 0.8355, 0.183, 0.9644], ["O", 0.1812, 0.3315, 0.9642], ["O", 0.4976, 0.0213, 0.6309], ["Dy", 0.041, 0.2054, 0.8726], ["O", 0.3402, 0.1964, 0.6316], ["O", 0.8832, 0.0475, 0.7924], ["Dy", 0.6904, 0.2306, 0.8707], ["O", 0.9896, 0.5015, 0.965], ["La", 0.4914, 0.1562, 0.7894], ["O", 0.3419, 0.1598, 0.9659], ["O", 0.8999, 0.3767, 0.9051]]}, "structure_after_r2scan": {"lattice_angstrom": [[9.228, 5.328, 0.0], [-9.228, 5.328, 0.0], [0.0, 0.0, 45.947]], "sites_fractional": [["Si", 0.9999, 0.4979, 0.5986], ["Si", 0.1686, 0.8346, 0.5989], ["Si", 0.0004, 0.0021, 0.5982], ["Si", 0.1655, 0.3308, 0.5963], ["Si", 0.3393, 0.6703, 0.5978], ["Si", 0.3305, 0.1691, 0.5967], ["Si", 0.5013, 0.5006, 0.5867], ["Si", 0.6693, 0.8314, 0.5957], ["Si", 0.4982, 0.0067, 0.596], ["Si", 0.6666, 0.3348, 0.5973], ["Si", 0.8365, 0.6635, 0.5964], ["Si", 0.8268, 0.1624, 0.5969], ["C", 0.1684, 0.6664, 0.5846], ["C", 0.3307, 0.0019, 0.5829], ["C", 0.1652, 0.1661, 0.5825], ["C", 0.3333, 0.5009, 0.5825], ["C", 0.5029, 0.8372, 0.5834], ["C", 0.4997, 0.3327, 0.5821], ["C", 0.6699, 0.6663, 0.5817], ["C", 0.8337, 0.9994, 0.5828], ["C", 0.6659, 0.1695, 0.5824], ["C", 0.8349, 0.4983, 0.583], ["C", 0.0012, 0.8343, 0.5841], ["C", 0.998, 0.3311, 0.5839], ["Si", 0.1668, 0.667, 0.5428], ["Si", 0.3318, 0.9998, 0.5421], ["Si", 0.1653, 0.1653, 0.5419], ["Si", 0.3323, 0.5, 0.5407], ["Si", 0.5004, 0.8349, 0.5421], ["Si", 0.4999, 0.3322, 0.5406], ["Si", 0.6682, 0.6674, 0.5404], ["Si", 0.8337, 0.0004, 0.542], ["Si", 0.6672, 0.1675, 0.5418], ["Si", 0.8345, 0.4994, 0.5421], ["Si", 0.001, 0.8338, 0.5426], ["Si", 0.9988, 0.3324, 0.5424], ["C", 0.1667, 0.5, 0.528], ["C", 0.3333, 0.8333, 0.528], ["C", 0.1667, 1.0, 0.528], ["C", 0.3333, 0.3333, 0.528], ["C", 0.5, 0.6667, 0.528], ["C", 0.5, 0.1667, 0.528], ["C", 0.6667, 0.5, 0.528], ["C", 0.8333, 0.8333, 0.528], ["C", 0.6667, 1.0, 0.528], ["C", 0.8333, 0.3333, 0.528], ["C", 0.0, 0.6667, 0.528], ["C", 0.0, 0.1667, 0.528], ["Si", 0.1667, 0.5, 0.4868], ["Si", 0.3333, 0.8333, 0.4868], ["Si", 0.1667, 1.0, 0.4868], ["Si", 0.3333, 0.3333, 0.4868], ["Si", 0.5, 0.6667, 0.4868], ["Si", 0.5, 0.1667, 0.4868], ["Si", 0.6667, 0.5, 0.4868], ["Si", 0.8333, 0.8333, 0.4868], ["Si", 0.6667, 1.0, 0.4868], ["Si", 0.8333, 0.3333, 0.4868], ["Si", 0.0, 0.6667, 0.4868], ["Si", 0.0, 0.1667, 0.4868], ["C", 0.1667, 0.6667, 0.4731], ["C", 0.3333, 0.0, 0.4731], ["C", 0.1667, 0.1667, 0.4731], ["C", 0.3333, 0.5, 0.4731], ["C", 0.5, 0.8333, 0.4731], ["C", 0.5, 0.3333, 0.4731], ["C", 0.6667, 0.6667, 0.4731], ["C", 0.8333, 0.0, 0.4731], ["C", 0.6667, 0.1667, 0.4731], ["C", 0.8333, 0.5, 0.4731], ["C", 0.0, 0.8333, 0.4731], ["C", 0.0, 0.3333, 0.4731], ["Si", 0.1667, 0.6667, 0.432], ["Si", 0.3333, 0.0, 0.432], ["Si", 0.1667, 0.1667, 0.432], ["Si", 0.3333, 0.5, 0.432], ["Si", 0.5, 0.8333, 0.432], ["Si", 0.5, 0.3333, 0.432], ["Si", 0.6667, 0.6667, 0.432], ["Si", 0.8333, 0.0, 0.432], ["Si", 0.6667, 0.1667, 0.432], ["Si", 0.8333, 0.5, 0.432], ["Si", 0.0, 0.8333, 0.432], ["Si", 0.0, 0.3333, 0.432], ["C", 1.0, 0.5, 0.4185], ["C", 0.1667, 0.8333, 0.4185], ["C", 0.0, 0.0, 0.4185], ["C", 0.1667, 0.3333, 0.4185], ["C", 0.3333, 0.6667, 0.4185], ["C", 0.3333, 0.1667, 0.4185], ["C", 0.5, 0.5, 0.4185], ["C", 0.6667, 0.8333, 0.4185], ["C", 0.5, 1.0, 0.4185], ["C", 0.6667, 0.3333, 0.4185], ["C", 0.8333, 0.6667, 0.4185], ["C", 0.8333, 0.1667, 0.4185], ["Si", 1.0, 0.5, 0.3772], ["Si", 0.1667, 0.8333, 0.3772], ["Si", 0.0, 0.0, 0.3772], ["Si", 0.1667, 0.3333, 0.3772], ["Si", 0.3333, 0.6667, 0.3772], ["Si", 0.3333, 0.1667, 0.3772], ["Si", 0.5, 0.5, 0.3772], ["Si", 0.6667, 0.8333, 0.3772], ["Si", 0.5, 1.0, 0.3772], ["Si", 0.6667, 0.3333, 0.3772], ["Si", 0.8333, 0.6667, 0.3772], ["Si", 0.8333, 0.1667, 0.3772], ["C", 0.1667, 0.6667, 0.3635], ["C", 0.3333, 0.0, 0.3635], ["C", 0.1667, 0.1667, 0.3635], ["C", 0.3333, 0.5, 0.3635], ["C", 0.5, 0.8333, 0.3635], ["C", 0.5, 0.3333, 0.3635], ["C", 0.6667, 0.6667, 0.3635], ["C", 0.8333, 0.0, 0.3635], ["C", 0.6667, 0.1667, 0.3635], ["C", 0.8333, 0.5, 0.3635], ["C", 0.0, 0.8333, 0.3635], ["C", 0.0, 0.3333, 0.3635], ["H", 0.1667, 0.6667, 0.3402], ["H", 0.3333, 0.0, 0.3402], ["H", 0.1667, 0.1667, 0.3402], ["H", 0.3333, 0.5, 0.3402], ["H", 0.5, 0.8333, 0.3402], ["H", 0.5, 0.3333, 0.3402], ["H", 0.6667, 0.6667, 0.3402], ["H", 0.8333, 0.0, 0.3402], ["H", 0.6667, 0.1667, 0.3402], ["H", 0.8333, 0.5, 0.3402], ["H", 0.0, 0.8333, 0.3402], ["H", 0.0, 0.3333, 0.3402], ["Si", 0.0012, 0.4997, 0.0002], ["Si", 0.1647, 0.8323, 0.9983], ["Si", 0.9978, 0.9998, 0.9992], ["Si", 0.1693, 0.3299, 0.9992], ["Si", 0.3312, 0.6653, 0.9984], ["Si", 0.331, 0.1592, 0.0006], ["Si", 0.4937, 0.4961, 0.0007], ["Si", 0.6658, 0.8355, 0.9996], ["Si", 0.4985, 0.9959, 0.9992], ["Si", 0.6635, 0.3304, 0.0085], ["Si", 0.8314, 0.6685, 0.9991], ["Si", 0.8362, 0.171, 0.9992], ["C", 0.1655, 0.6669, 0.0132], ["C", 0.3324, 0.9953, 0.0137], ["C", 0.1663, 0.1638, 0.0137], ["C", 0.3313, 0.4993, 0.0138], ["C", 0.4985, 0.8309, 0.0134], ["C", 0.4969, 0.3311, 0.0144], ["C", 0.6643, 0.6655, 0.0128], ["C", 0.832, 0.0017, 0.0133], ["C", 0.6655, 0.1645, 0.0138], ["C", 0.832, 0.5002, 0.0132], ["C", 0.9981, 0.8317, 0.0129], ["C", 0.0026, 0.3341, 0.0134], ["Si", 0.1673, 0.667, 0.0542], ["Si", 0.3322, 0.9979, 0.0544], ["Si", 0.166, 0.1656, 0.0544], ["Si", 0.3327, 0.5005, 0.0545], ["Si", 0.499, 0.8322, 0.0543], ["Si", 0.4987, 0.3328, 0.0559], ["Si", 0.6662, 0.6673, 0.0543], ["Si", 0.8334, 0.0005, 0.0543], ["Si", 0.6662, 0.1652, 0.0555], ["Si", 0.8338, 0.5008, 0.0555], ["Si", 0.9998, 0.8333, 0.0541], ["Si", 0.0015, 0.3334, 0.0544], ["C", 0.1667, 0.5, 0.0684], ["C", 0.3333, 0.8333, 0.0684], ["C", 0.1667, 1.0, 0.0684], ["C", 0.3333, 0.3333, 0.0684], ["C", 0.5, 0.6667, 0.0684], ["C", 0.5, 0.1667, 0.0684], ["C", 0.6667, 0.5, 0.0684], ["C", 0.8333, 0.8333, 0.0684], ["C", 0.6667, 1.0, 0.0684], ["C", 0.8333, 0.3333, 0.0684], ["C", 0.0, 0.6667, 0.0684], ["C", 0.0, 0.1667, 0.0684], ["Si", 0.1667, 0.5, 0.1096], ["Si", 0.3333, 0.8333, 0.1096], ["Si", 0.1667, 1.0, 0.1096], ["Si", 0.3333, 0.3333, 0.1096], ["Si", 0.5, 0.6667, 0.1096], ["Si", 0.5, 0.1667, 0.1096], ["Si", 0.6667, 0.5, 0.1096], ["Si", 0.8333, 0.8333, 0.1096], ["Si", 0.6667, 1.0, 0.1096], ["Si", 0.8333, 0.3333, 0.1096], ["Si", 0.0, 0.6667, 0.1096], ["Si", 0.0, 0.1667, 0.1096], ["C", 0.1667, 0.6667, 0.1233], ["C", 0.3333, 0.0, 0.1233], ["C", 0.1667, 0.1667, 0.1233], ["C", 0.3333, 0.5, 0.1233], ["C", 0.5, 0.8333, 0.1233], ["C", 0.5, 0.3333, 0.1233], ["C", 0.6667, 0.6667, 0.1233], ["C", 0.8333, 0.0, 0.1233], ["C", 0.6667, 0.1667, 0.1233], ["C", 0.8333, 0.5, 0.1233], ["C", 0.0, 0.8333, 0.1233], ["C", 0.0, 0.3333, 0.1233], ["Si", 0.1667, 0.6667, 0.1644], ["Si", 0.3333, 0.0, 0.1644], ["Si", 0.1667, 0.1667, 0.1644], ["Si", 0.3333, 0.5, 0.1644], ["Si", 0.5, 0.8333, 0.1644], ["Si", 0.5, 0.3333, 0.1644], ["Si", 0.6667, 0.6667, 0.1644], ["Si", 0.8333, 0.0, 0.1644], ["Si", 0.6667, 0.1667, 0.1644], ["Si", 0.8333, 0.5, 0.1644], ["Si", 0.0, 0.8333, 0.1644], ["Si", 0.0, 0.3333, 0.1644], ["C", 1.0, 0.5, 0.178], ["C", 0.1667, 0.8333, 0.178], ["C", 0.0, 0.0, 0.178], ["C", 0.1667, 0.3333, 0.178], ["C", 0.3333, 0.6667, 0.178], ["C", 0.3333, 0.1667, 0.178], ["C", 0.5, 0.5, 0.178], ["C", 0.6667, 0.8333, 0.178], ["C", 0.5, 1.0, 0.178], ["C", 0.6667, 0.3333, 0.178], ["C", 0.8333, 0.6667, 0.178], ["C", 0.8333, 0.1667, 0.178], ["Si", 1.0, 0.5, 0.2192], ["Si", 0.1667, 0.8333, 0.2192], ["Si", 0.0, 0.0, 0.2192], ["Si", 0.1667, 0.3333, 0.2192], ["Si", 0.3333, 0.6667, 0.2192], ["Si", 0.3333, 0.1667, 0.2192], ["Si", 0.5, 0.5, 0.2192], ["Si", 0.6667, 0.8333, 0.2192], ["Si", 0.5, 1.0, 0.2192], ["Si", 0.6667, 0.3333, 0.2192], ["Si", 0.8333, 0.6667, 0.2192], ["Si", 0.8333, 0.1667, 0.2192], ["C", 0.1667, 0.6667, 0.2329], ["C", 0.3333, 0.0, 0.2329], ["C", 0.1667, 0.1667, 0.2329], ["C", 0.3333, 0.5, 0.2329], ["C", 0.5, 0.8333, 0.2329], ["C", 0.5, 0.3333, 0.2329], ["C", 0.6667, 0.6667, 0.2329], ["C", 0.8333, 0.0, 0.2329], ["C", 0.6667, 0.1667, 0.2329], ["C", 0.8333, 0.5, 0.2329], ["C", 0.0, 0.8333, 0.2329], ["C", 0.0, 0.3333, 0.2329], ["H", 0.1667, 0.6667, 0.2562], ["H", 0.3333, 0.0, 0.2562], ["H", 0.1667, 0.1667, 0.2562], ["H", 0.3333, 0.5, 0.2562], ["H", 0.5, 0.8333, 0.2562], ["H", 0.5, 0.3333, 0.2562], ["H", 0.6667, 0.6667, 0.2562], ["H", 0.8333, 0.0, 0.2562], ["H", 0.6667, 0.1667, 0.2562], ["H", 0.8333, 0.5, 0.2562], ["H", 0.0, 0.8333, 0.2562], ["H", 0.0, 0.3333, 0.2562], ["La", 0.2797, 0.9962, 0.8577], ["O", 0.1642, 0.8369, 0.9626], ["Dy", 0.1428, 0.4727, 0.9361], ["O", 0.4774, 0.4756, 0.8505], ["O", 0.9955, 0.4922, 0.6344], ["O", 0.9432, 0.0171, 0.9044], ["Dy", 0.1501, 0.4233, 0.7286], ["O", 0.74, 0.2987, 0.789], ["O", 0.7961, 0.4541, 0.8498], ["O", 0.1277, 0.108, 0.8398], ["O", 0.8242, 0.1532, 0.8562], ["O", 0.3925, 0.2609, 0.6951], ["O", 0.6139, 0.4391, 0.9151], ["O", 0.2024, 0.6557, 0.7269], ["O", 0.3262, 0.4236, 0.7507], ["La", 0.8018, 0.4737, 0.6689], ["O", 0.9125, 0.6699, 0.904], ["O", 0.2606, 0.9554, 0.7208], ["O", 0.9205, 0.3662, 0.6978], ["O", 0.789, 0.9868, 0.6874], ["La", 0.5709, 0.5442, 0.7332], ["O", 0.4829, 0.4778, 0.9653], ["O", 0.8053, 0.1441, 0.6323], ["O", 0.991, 0.9969, 0.9644], ["O", 0.0774, 0.1828, 0.7128], ["La", 0.3502, 0.395, 0.8047], ["O", 0.4562, 0.8823, 0.7838], ["Dy", 0.3474, 0.8793, 0.9315], ["O", 0.6296, 0.7871, 0.7461], ["O", 0.9873, 0.7063, 0.6886], ["Dy", 0.2468, 0.7334, 0.804], ["O", 0.2446, 0.4659, 0.6848], ["La", 0.4457, 0.8665, 0.7312], ["O", 0.0212, 0.9366, 0.7524], ["O", 0.8238, 0.6607, 0.9629], ["O", 0.5056, 0.1427, 0.841], ["La", 0.0279, 0.5589, 0.8704], ["La", 0.7461, 0.0273, 0.9281], ["La", 0.9968, 0.2292, 0.6665], ["O", 0.3209, 0.189, 0.7785], ["O", 0.9624, 0.2828, 0.7578], ["La", 0.9101, 0.2463, 0.8087], ["O", 0.9993, 0.0097, 0.6338], ["O", 0.8389, 0.7582, 0.8222], ["O", 0.675, 0.813, 0.6309], ["O", 0.2428, 0.0049, 0.9093], ["O", 0.5862, 0.706, 0.8967], ["O", 0.1064, 0.4056, 0.8418], ["Dy", 0.0268, 0.8895, 0.9291], ["O", 0.6425, 0.5816, 0.6829], ["O", 0.6523, 0.3403, 0.6323], ["La", 0.3611, 0.5987, 0.869], ["O", 0.1793, 0.8403, 0.6344], ["O", 0.3877, 0.6347, 0.8158], ["La", 0.4061, 0.4223, 0.6597], ["O", 0.5559, 0.0391, 0.9029], ["La", 0.7065, 0.6084, 0.8674], ["Dy", 0.0561, 0.7486, 0.7346], ["O", 0.2315, 0.6615, 0.9068], ["Dy", 0.6169, 0.9442, 0.6557], ["La", 0.8005, 0.5424, 0.7967], ["Dy", 0.8241, 0.4838, 0.9335], ["La", 0.3498, 0.2798, 0.928], ["Dy", 0.0326, 0.9501, 0.8023], ["O", 0.6014, 0.1135, 0.7388], ["Dy", 0.2447, 0.148, 0.7336], ["O", 0.3222, 0.6623, 0.9629], ["O", 0.358, 0.6666, 0.6327], ["Dy", 0.7916, 0.3193, 0.7401], ["O", 0.6676, 0.8341, 0.9637], ["O", 0.2183, 0.3718, 0.9006], ["O", 0.0379, 0.6582, 0.7814], ["O", 0.2351, 0.7518, 0.8506], ["O", 0.1787, 0.3386, 0.6312], ["O", 0.7824, 0.5217, 0.7412], ["La", 0.336, 0.0357, 0.6676], ["O", 0.5104, 0.9944, 0.9643], ["La", 0.8595, 0.8176, 0.6664], ["La", 0.624, 0.785, 0.7972], ["O", 0.5853, 0.5442, 0.786], ["Dy", 0.6299, 0.6465, 0.9385], ["La", 0.8651, 0.0266, 0.739], ["La", 0.1931, 0.6502, 0.6683], ["O", 0.8294, 0.6534, 0.6314], ["O", 0.4215, 0.8699, 0.6818], ["O", 0.2331, 0.9332, 0.8089], ["O", 0.8329, 0.1865, 0.9644], ["O", 0.1816, 0.33, 0.9639], ["O", 0.4957, 0.0213, 0.6311], ["Dy", 0.0411, 0.1956, 0.8722], ["O", 0.3386, 0.1916, 0.6318], ["O", 0.8576, 0.0162, 0.7923], ["Dy", 0.6799, 0.2197, 0.8719], ["O", 0.9905, 0.5009, 0.9649], ["La", 0.4834, 0.1122, 0.7895], ["O", 0.3458, 0.159, 0.9659], ["O", 0.9113, 0.3756, 0.9065]]}, "definitions": "The barrier for holes is the channel's valence edge less the insulator's, and that for electrons is the insulator's conduction edge less the channel's. By our own rule, the glass's valence edge passes over one filled level for every 20 anions, which in oxides usually puts it 0.2 to 0.7 eV under the highest, and with nitrogen can put it further. Its conduction edge passes over up to as many empty levels that are spread over fewer than ten atoms.", "notes_on_the_results": {"caveats": ["Half or more of this design's stacks partly crystallised, so its mean barriers aren't those of a wholly amorphous insulator."]}, "run_times": ["r²SCAN and HSE06 on the channel's crystal in our DFT code (8 atoms): 8 s on 16 vCPUs (Intel Xeon).", "melt, quench and vibrations of the glass with PET-MAD, 6 runs (95 atoms): 2,248 to 2,286 s each on 4 vCPUs (AMD EPYC).", "r²SCAN relaxation of the glass in our DFT code, 6 runs (95 atoms): 242 to 998 s each on 16 vCPUs (AMD EPYC, Intel Xeon).", "levels of the glass in our DFT code, once with HSE06 and twice with dielectric-dependent PBE0, 6 runs (95 atoms): 350 to 431 s each on 16 vCPUs (AMD EPYC, Intel Xeon).", "melt and quench of the insulator on the channel with PET-MAD, 10 runs (265 atoms): 648 to 1,940 s each on 16 vCPUs (AMD EPYC, Intel Xeon).", "r²SCAN relaxation of the stack in our DFT code, 10 runs (361 atoms): 210 to 653 s each on 16 vCPUs (AMD EPYC, Intel Xeon)."]}